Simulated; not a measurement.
{"formula": "V12NiAl3", "space_group": "Pmmm", "property": "plasma frequency and Fermi velocity", "method": {"name": "r²SCAN", "program": "The DFT code and BoltzTraP2 26.3.1", "known_error": "In our tests on 28 metals, its plasma frequencies missed the measured ones by 13% in the median and were mostly too high, most of all in the magnets Fe and FeSn, at 1.7 and 2.6 times the measured."}, "notes": ["BoltzTraP2 interpolated the bands from 1155 irreducible k-points. The sums over the Fermi surface are at 300 K, without spin–orbit coupling. The plasma frequency is Drude's, unscreened. All electrons are taken to have one mean free path λ, which isn't calculated. Correlations that make electrons heavier are left out.", "These are the figures of the magnetic order that is given, and can change much with that order."], "caution": "The crystal's structure or ground state is in some doubt; see the notes after the results.", "values": {"plasma_frequency_eV": 2.46, "rms_fermi_velocity_1e5_m_per_s": 1.61, "resistivity_times_mean_free_path_1e-16_ohm_m2": 14.1, "lowest_plasma_frequency_eV": 1.99, "highest_plasma_frequency_eV": 2.7, "resistivity_times_mean_free_path_along_best_axis_1e-16_ohm_m2": 12.1, "resistivity_times_mean_free_path_along_worst_axis_1e-16_ohm_m2": 20.4, "spin_polarisation_of_current_percent": 0}, "structure": {"cell": {"a": 4.711, "b": 4.742, "c": 9.552}, "sites": [["V", "2m", 0, 0.2553, 0], ["V", "2n", 0, 0.2362, 0.5], ["V", "2s", 0.5, 0, 0.1145], ["V", "2s", 0.5, 0, 0.3681], ["V", "4x", 0.2541, 0.5, 0.2436], ["Ni", "1f", 0.5, 0.5, 0], ["Al", "1h", 0.5, 0.5, 0.5], ["Al", "2q", 0, 0, 0.2485]], "relaxed_in": "r²SCAN", "starting_structure": "a calculated one from the Alexandria database"}, "ground_state": {"method": "r²SCAN", "program": "dft", "energy_above_hull_meV_per_atom": 80, "magnetic_order": "ferrimagnetic", "kind_of_order_is_decided_in_this_method": false}, "notes_on_the_results": {"notes": ["The plasma frequency is 2.70 eV along b, 2.62 along a and 1.99 along c, with a root mean square of 2.46.", "The resistivity times λ is 12.1 × 10⁻¹⁶ Ω m² along b, 12.4 along a and 20.4 along c, with a harmonic mean of 14.1.", "The mean plasma frequency is 1.74 eV for the majority spin and 1.74 eV for the minority spin, which add in squares. In these sums the two spins have 0.63 and 0.56 states per eV and atom, with root-mean-square velocities of 1.57 and 1.66 × 10⁵ m/s. With one relaxation time, the current's spin polarisation is 0%.", "The remaining notes are on the crystal's structure and ground state.", "The magnetic order is undecided, since the lowest states are too close to rank with confidence. DFT often gives a metal weak moments that the real one lacks, so this one's may not be real."]}, "run_times": {"this_property": ["r²SCAN single point with band energies, 9 runs (16 atoms, 432 k-points, spin-polarised): from 48 s (bands at 80 k-points) to 89 s (bands at 385 k-points) on 16 vCPUs (AMD EPYC), summing to 11 min.", "BoltzTraP2, band interpolation and Boltzmann transport, 4 runs (16 atoms, 24 bands): from 6 s (80 irreducible k-points) to 15 s (1,155 irreducible k-points) on 4 vCPUs (AMD EPYC), summing to 35 s.", "Together these used 2.9 vCPU-hours."]}}